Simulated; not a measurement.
{"formula": "La4Pt2In5", "space_group": "P2/m", "property": "plasma frequency and Fermi velocity", "method": {"name": "r²SCAN", "program": "The DFT code and BoltzTraP2 26.3.1", "known_error": "In our tests on 28 metals, its plasma frequencies missed the measured ones by 13% in the median and were mostly too high, most of all in the magnets Fe and FeSn, at 1.7 and 2.6 times the measured."}, "notes": ["BoltzTraP2 interpolated the bands from 1395 irreducible k-points. The sums over the Fermi surface are at 300 K, without spin–orbit coupling. The plasma frequency is Drude's, unscreened. All electrons are taken to have one mean free path λ, which isn't calculated. Correlations that make electrons heavier are left out."], "structure": {"cell": {"a": 7.918, "b": 3.828, "c": 10.057, "beta": 94.46}, "sites": [["La", "2m", 0.2672, 0, 0.5539], ["La", "2m", 0.332, 0, 0.1412], ["Pt", "2n", 0.4286, 0.5, 0.3603], ["In", "1b", 0, 0.5, 0], ["In", "2n", 0.0477, 0.5, 0.3085], ["In", "2n", 0.3088, 0.5, 0.8437]], "relaxed_in": "r²SCAN", "starting_structure": "a calculated one from the Alexandria database"}, "values": {"plasma_frequency_eV": 3.29, "rms_fermi_velocity_1e5_m_per_s": 3.99, "resistivity_times_mean_free_path_1e-16_ohm_m2": 19.9, "lowest_plasma_frequency_eV": 2.72, "highest_plasma_frequency_eV": 4.15, "resistivity_times_mean_free_path_along_best_axis_1e-16_ohm_m2": 13.6, "resistivity_times_mean_free_path_along_worst_axis_1e-16_ohm_m2": 28.8}, "ground_state": {"method": "r²SCAN", "program": "dft", "energy_above_hull_meV_per_atom": 84, "magnetic_order": "none"}, "notes_on_the_results": {"notes": ["The plasma frequency is 4.15 eV along b, 2.80 at 20° from the normal to the bc plane and 2.72 at 16° from [10−1], with a root mean square of 3.29. On their own k-mesh, these sums have 0.72 states per eV and atom at the Fermi level.", "The resistivity times λ is 13.6 × 10⁻¹⁶ Ω m² along b, 23.5 at 7° from the normal to the bc plane and 28.8 at 7° from c, with a harmonic mean of 19.9."]}, "run_times": {"this_property": ["r²SCAN single point with band energies, 7 runs (11 atoms, 144 k-points): from 18 s (bands at 72 k-points) to 60 s (bands at 1,395 k-points) on 16 vCPUs, summing to 4.0 min.", "BoltzTraP2, band interpolation and Boltzmann transport, 4 runs (11 atoms): from 4 s (9 bands, 72 irreducible k-points) to 18 s (10 bands, 1,395 irreducible k-points) on 4 vCPUs (Intel Xeon), summing to 32 s.", "Together these used 67 vCPU-minutes."]}}